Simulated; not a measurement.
{"formula": "C2H6Br2SSe", "space_group": "P2_1/c", "property": "spin–orbit splittings at the band edges", "method": {"name": "r²SCAN with spin–orbit coupling", "program": "dft", "known_error": "In our tests on 11 semiconductors with no atom heavier than tellurium, r²SCAN's split-off energies were typically 5% under the measured ones (in Carrier and Wei, arXiv:cond-mat/0403409), while its gaps are usually too narrow, and its spin splittings have had only one test against measurement (Sakano et al., arXiv:1205.3005)."}, "notes": ["The bands, and so the gap, were made self-consistent with spin–orbit coupling, with no atom moved.", "The crystal has an inversion, which with time reversal keeps every level twofold, so no band's spins are split.", "The remaining notes are on the crystal's structure and ground state.", "In a crystal of molecules, the gap in r²SCAN+rVV10 was typically 35 to 45% narrower than by G₀W₀ in our tests."], "values": {"r²SCAN_gap_without_the_coupling_eV": 2.53, "r²SCAN_gap_with_the_coupling_eV": 2.51, "valence_top_at": "Γ", "conduction_bottom_at": "Γ", "valence_spin_splitting_meV": 0, "valence_spin_splitting_coefficient_α_eV_Å": 0, "conduction_spin_splitting_meV": 0, "conduction_spin_splitting_coefficient_α_eV_Å": 0}, "structure": {"cell": {"a": 6.515, "b": 6.935, "c": 16.026, "beta": 101.05}, "sites": [["C", "4e", 0.1328, 0.0681, 0.1635], ["C", "4e", 0.1811, 0.7051, 0.9276], ["H", "4e", 0.0587, 0.5988, 0.93], ["H", "4e", 0.1056, 0.5365, 0.6119], ["H", "4e", 0.1915, 0.6893, 0.4786], ["H", "4e", 0.197, 0.5001, 0.7239], ["H", "4e", 0.2359, 0.1841, 0.1508], ["H", "4e", 0.3302, 0.6338, 0.9286], ["Se", "4e", 0.3327, 0.0726, 0.826], ["S", "4e", 0.1088, 0.6796, 0.3263], ["Br", "4e", 0.2756, 0.1996, 0.9649], ["Br", "4e", 0.3789, 0.5616, 0.1716]], "relaxed_in": "r²SCAN+rVV10", "starting_structure": "a measured one from the Crystallography Open Database"}, "ground_state": {"method": "r²SCAN+rVV10", "program": "dft", "energy_above_hull_meV_per_atom": 8, "magnetic_order": "none"}, "notes_on_the_results": {"notes": ["Without the coupling, neither edge is a threefold level that lies clear of the other bands, so no split-off energy is given."]}, "run_times": {"this_property": ["r²SCAN single point, 2 runs (48 atoms): 13 s (18 k-points) and 22 s (60 k-points) on 16 vCPUs (Intel Xeon).", "r²SCAN single point with band energies, 2 runs (48 atoms, 18 k-points): 10 s (bands at 20 k-points) and 25 s (bands at 42 k-points) on 16 vCPUs (Intel Xeon).", "r²SCAN+SOC single point with band energies (48 atoms, 18 k-points, with a search for the band edges over many further k-points): 45 s on 16 vCPUs (Intel Xeon).", "Together these used 31 vCPU-minutes."]}}